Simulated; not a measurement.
{"kind": "a ferroelectric domain wall's energy and its barrier to moving", "material": "HfO₂", "phase": "the polar orthorhombic phase (Pca2₁), with its long axis a, its polar and spacer layers of oxygen stacked along b, and its polar axis c. Its non-polar parent is taken as the cubic fluorite", "condition": "a bulk crystal strained across its polar axis, by 0% along a and +3% along b, with c relaxed, as in a film", "wall": "180° wall on (010), with the tetragonal pattern reversed and the polar layers in register, which is locally Pbca", "domains": "B is A under the operation (a,b,−c) about a cation's site of the cubic fluorite. The tetragonal pattern is the oxygen columns' alternating shift along a.", "route": "As the wall moves, the threefold oxygens pass through the cations' plane, into the next tetrahedron along c. A layer that is half switched shears towards the monoclinic phase, and isn't counted as a form of this wall.", "method": "Plane-wave PAW DFT at 0 K, with no applied field and no zero-point energy, in our DFT code, whose builds are named with the runs below. The main method is r²SCAN+rVV10, on whose forces the structures were relaxed. The periodic cell has 132 sites and two walls, and is 57 Å long. Its first two vectors are the single domain's, and its third was free, under that domain's own stress, so that the energies are enthalpies. The two domains were joined at a plane and relaxed, from 1 start. The learned potential PET-MAD then relaxed 15 shaken or shifted copies of one wall, and found no other low form that passed our tests, which bar a sheared one. The step is a climbing elastic band of 9 images, on which one wall moves by 5.17 Å to its next like place, everywhere at once. PET-MAD relaxed 4 starting paths, and DFT 2 of them, with steps that the potential proposed. The barrier counts from the wall's own form, and a band can pass a monoclinic layer that lies lower than its images show. For those starts and steps, a rough term for long-range electric fields was added to the potential. All that was done again in r²SCAN and PBEsol, each from its own relaxed crystal. The values in LDA and HSE06 are single points on the main method's structures, stretched to each one's own lattice, which tend to agree better than separate relaxations would. Our DFT code's energies are on a 4×4×1 k-mesh through Γ, where the relaxations had it shifted, at a cutoff of 540 eV (510 in HSE06). Its search for lower electronic states was on for each of those points, which were closed shells, without spin. A real wall moves far more easily, by small nuclei and with the help of heat.", "numerical_checks": "In a few early wurtzites and PbTiO₃, VASP's wall energies and barriers on the same structures lay within 3% of these. In 19 walls a search three times as wide changed no energy by over 0.1%, and lowered no barrier by over 3.4 mJ/m² (7%). In short cells of 17 wurtzites and PbTiO₃ the RPA's wall energies lay 3 to 14% over r²SCAN's, and its barriers within 9%. In AgI, CuI and CuBr its energies were 25 to 290% higher, and its barriers up to 41%. In nine fluorites its energies lay within 3%, but for the Pbca wall's, which were about 10 mJ/m² (35 to 71%) lower, and its barriers were up to 54% higher. In longer cells GaN's values moved by under 1%, and the energy and barrier of PbTiO₃'s 90° wall by 1.5 and 11%.", "series": ["The 180° wall on (010), with the tetragonal pattern reversed and the polar layers in register, which is locally Pbca, moving so that the threefold oxygens pass through the cations' plane, into the next tetrahedron along c, in bulk HfO₂ that is strained across its polar axis, changing the strain along b"], "lab_check": "No measured wall energy, barrier or binding energy was found for HfO₂ or ZrO₂, so these values are unchecked. Of the first twelve 180° walls calculated in Hf₀.₅Zr₀.₅O₂, the main method's lowest is the one that is locally Pbca, which is the one that has been imaged (PMC8814215). That is a weak test, since earlier calculations agree. A preprint's line scans find more La at two of HfO₂'s walls than in the domains (arXiv:2603.15041), and our mark, set beforehand, was that La paired with a vacancy binds by over 0.05 eV at more than half of the walls. It does so at four of the six that were calculated, one of them by only 0.07 eV, and the other two give no binding, since the vacancy hops. That too is weak, as it tests only a sign, and our rule for telling a hop was settled after those runs.", "wall_energy_mJ_per_m2": {"r²SCAN+rVV10": -11.0, "r²SCAN": 0.0, "PBEsol": -6.0, "LDA": -13.6, "HSE06": 4.5}, "barrier_to_one_step_mJ_per_m2": {"r²SCAN+rVV10": 261.7, "r²SCAN": 269.5, "PBEsol": 254.3, "LDA": 266.7, "HSE06": 294.2}, "agreement": "The methods disagree on the sign of the wall's energy, and span 133% of the largest value. The methods agree on the sign of the barrier, and span 14% of the largest value.", "frame": "The wall lies in the xy plane, with the domain A above it and B below, and a step moves it upwards, so that B grows. From the non-polar parent, A's cations are shifted against its anions towards +x, and B's towards −x, and at a 90° wall both towards +z as well. A row is a line of atoms along x.", "in_r²SCAN+rVV10": {"single_domain": {"lattice_Å": {"a": 5.231, "b": 5.168, "c": 4.995}, "tensile_stress_GPa": {"a": 3.2, "b": 11.3, "c": 0.0}, "change_of_polarisation_as_the_wall_passes_by_Berry_phases_µC_per_cm2": 137.2}, "expansion_across_the_wall_pm": -2, "offset_of_A's_cation_lattice_from_B's_along_x_and_y_pm": [-7, 0], "rows_across_the_wall": {"columns": "element, height above the wall (Å), shift along x (Å) from the middle of its four cations in the cubic parent", "rows": ["O -7.7 0.551", "O -7.7 0.553", "O -5.2 0.005", "O -5.2 0.005", "O -2.6 0.577", "O -2.6 0.586", "O 0.0 0.013", "O 0.0 -0.013", "O 2.6 -0.586", "O 2.6 -0.578", "O 5.2 -0.004", "O 5.2 -0.005", "O 7.8 -0.553", "O 7.8 -0.551"]}, "bonds_and_charges": {"about": "An ion's neighbours are the counter-ions within 1.27 times the mean of its three shortest bonds.", "in_a_domain": {"O": {"least_and_most_Bader_charge": [-1.38, -1.36]}, "Hf": {"ions_by_number_of_neighbours": {"7": 4}, "shortest_mean_longest_bond_Å": [2.054, 2.157, 2.253], "least_and_most_Bader_charge": [2.74, 2.74]}}, "within_2.9_Å_of_the_wall": {"O": {"least_and_most_Bader_charge": [-1.38, -1.36]}, "Hf": {"ions_by_number_of_neighbours": {"7": 4}, "shortest_mean_longest_bond_Å": [2.058, 2.155, 2.223], "least_and_most_Bader_charge": [2.74, 2.74]}}, "the_same_at_the_top_of_the_step": {"Hf": {"ions_by_number_of_neighbours": {"6": 2, "7": 4}, "shortest_mean_longest_bond_Å": [2.032, 2.147, 2.231], "least_and_most_Bader_charge": [2.72, 2.74]}, "O": {"least_and_most_Bader_charge": [-1.38, -1.36]}}}, "step": {"wall's_area_in_the_cell_Å2": 26.1, "images'_energies_meV": [0, 37, 251, 426, 163, 48, 201, 427, 249, 37, 0], "share_of_the_step's_dipole_by_formal_charges": [0.0, 0.03, 0.13, 0.28, 0.46, 0.5, 0.55, 0.73, 0.87, 0.97, 1.0], "furthest_move": "O, by 1.25 Å", "order": "The cell's 2 moving rows go partly out of step.", "field_that_would_tilt_every_image_below_the_start_to_first_order_MV_per_cm": 17.0}}, "in_r²SCAN": {"lattice_Å": {"a": 5.246, "b": 5.181, "c": 5.011}, "tensile_stress_GPa": {"a": 3.0, "b": 11.2, "c": 0.0}, "change_of_polarisation_as_the_wall_passes_by_Berry_phases_µC_per_cm2": 140.1}, "in_PBEsol": {"lattice_Å": {"a": 5.228, "b": 5.168, "c": 4.992}, "tensile_stress_GPa": {"a": 3.0, "b": 10.7, "c": 0.0}, "change_of_polarisation_as_the_wall_passes_by_Berry_phases_µC_per_cm2": 136.6}, "band_edges": {"about": "On the k-mesh, with the potentials lined up in the middles of the domains.", "r²SCAN+rVV10": {"gap_of_a_single_domain_eV": 4.903, "gap_of_the_cell_with_walls_eV": 4.778, "shifts_of_its_valence_and_conduction_edges_eV": [-0.01, -0.13]}, "HSE06": {"gap_of_a_single_domain_eV": 6.044, "gap_of_the_cell_with_walls_eV": 5.912, "shifts_of_its_valence_and_conduction_edges_eV": [-0.01, -0.14]}}, "structure_in_r²SCAN+rVV10": {"about": "The atoms within 5.5 Å of the plane where the domains were joined, in Å.", "cell": [[4.995, 0.0, 0.0], [0.0, 5.231, 0.0], [0.0, 0.0, 56.804]], "atoms": ["O 1.293 1.400 -4.972", "O 3.790 1.216 -4.972", "O 1.292 4.017 -5.348", "O 3.789 3.830 -5.348", "Hf 0.041 2.781 -3.950", "Hf 2.538 -0.166 -3.950", "O -0.643 1.939 -2.194", "O 1.854 0.677 -2.194", "O -0.634 4.553 -2.958", "O 1.863 3.293 -2.958", "Hf 0.016 0.173 -1.200", "Hf 2.513 2.443 -1.200", "O 1.264 1.359 0.206", "O 3.761 1.257 0.206", "O 1.238 3.872 -0.209", "O 3.735 3.974 -0.209", "Hf -0.011 2.788 1.198", "Hf 2.486 -0.173 1.198", "O 0.639 1.938 2.955", "O 3.136 0.678 2.956", "O 0.647 4.554 2.191", "O 3.145 3.292 2.191", "Hf -0.036 0.165 3.947", "Hf 2.461 2.450 3.947", "O 1.210 1.214 5.345", "O 3.708 1.401 5.345", "O 1.209 3.831 4.969", "O 3.706 4.015 4.969"]}, "run_times": ["r²SCAN+rVV10 relaxation of the unit cell in our DFT code, with starts or steps proposed by the learned potential PET-MAD, and its Berry phases, 2 runs (12 atoms): 73 to 75 s each on 8 vCPUs (AMD EPYC).", "r²SCAN+rVV10 relaxations and elastic bands of a clean wall in our DFT code, with starts or steps proposed by the learned potential PET-MAD and a rough term for long-range fields (132 atoms): 10,497 s on 16 vCPUs (Intel Xeon).", "r²SCAN+rVV10 single points in our DFT code, with a search for lower electronic states (132 atoms): 1,407 s on 16 vCPUs (Intel Xeon).", "LDA relaxation of the unit cell in our DFT code, with starts or steps proposed by the learned potential PET-MAD, and its Berry phases, 2 runs (12 atoms): 55 to 109 s each on 8 vCPUs (AMD EPYC, Intel Xeon).", "LDA single points in our DFT code, with a search for lower electronic states (132 atoms): 310 s on 16 vCPUs (AMD EPYC).", "HSE06 relaxation of the unit cell in our DFT code, with starts or steps proposed by the learned potential PET-MAD, 2 runs (12 atoms): 63 to 84 s each on 8 vCPUs (AMD EPYC, Intel Xeon).", "HSE06 single points in our DFT code, with a search for lower electronic states (132 atoms): 9,632 s on 60 vCPUs (Intel Xeon).", "r²SCAN relaxation of the unit cell in our DFT code, with starts or steps proposed by the learned potential PET-MAD, and its Berry phases, 2 runs (12 atoms): 61 to 62 s each on 8 vCPUs (AMD EPYC).", "r²SCAN relaxations and elastic bands of a clean wall in our DFT code, with starts or steps proposed by the learned potential PET-MAD and a rough term for long-range fields (132 atoms): 7,330 s on 16 vCPUs (AMD EPYC).", "r²SCAN single points in our DFT code, with a search for lower electronic states (132 atoms): 1,727 s on 16 vCPUs (Intel Xeon).", "PBEsol relaxation of the unit cell in our DFT code, with starts or steps proposed by the learned potential PET-MAD, and its Berry phases, 2 runs (12 atoms): 63 to 90 s each on 8 vCPUs (AMD EPYC).", "PBEsol relaxations and elastic bands of a clean wall in our DFT code, with starts or steps proposed by the learned potential PET-MAD and a rough term for long-range fields (132 atoms): 11,054 s on 16 vCPUs (AMD EPYC 9755).", "PBEsol single points in our DFT code, with a search for lower electronic states (132 atoms): 300 s on 16 vCPUs (Intel Xeon)."]}